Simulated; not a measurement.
{"material": "amorphous SiO₂/largely crystalline HfO₂ with an oxide layer of 75% Ba and 25% Eu", "family": "dipole layers between amorphous silica and largely crystalline hafnia", "design": {"dopant": "Eu", "codopant": "Ba", "share": 75}, "added_cations_1e14_per_cm2": {"Ba": 5.44, "Eu": 1.81}, "method": "Learned potentials made this structure. NEP89 quenched the two films, and PET-MAD relaxed them, and then, with every mass set to 25 u, melted the middle of the stack at 5000 K, held it at 3200 K for 4.5 ps, cooled it to 1400 K in 9 ps and then to 100 K, and relaxed it. r²SCAN in VASP at 420 eV (PAW, Γ point, dipole correction) then relaxed it for up to 12 steps, towards 0.12 eV/Å. Atoms tagged 0 stayed where the potentials put them, and those tagged 2 moved as one body. A threshold shift is the vacuum step of a blank, which is the same stack with a layer of HfO₂, less this stack's. The learned potential is poor for open 4f shells, so it melted Y in place of Eu, and only the DFT relaxation tells the two apart. There Eu is trivalent, with its 4f electrons held in the core, so their levels are left out of the gap. Our DFT code has no PAW file of Eu, Gd or Yb with 4f in the core, so VASP calculated these cells. The undoped ones are our DFT code's.", "check_against_measurements": "This method missed its check: for six elements, differences between mean shifts were 0.32 V off, where 0.25 was allowed and predicting no change gives 0.44. That supports a large change's direction, and not its size. The other quantities are unchecked. No measured shift was compared for Ba. No measured shift was compared for Eu.", "limits": "There is no silicon channel, gate metal or fixed charge, and the layer was put at the interface by hand. The potentials have no explicit long-range electrostatics. PET-MAD's energies favour large dipoles more than r²SCAN's do, so it probably exaggerates differences between layers. The slab's free faces can set its gap. The melt's height is fixed by an assumed volume for each oxide, which the added thickness mostly repeats.", "note": "This is one small glass. Its step scatters from glass to glass by 0.6 to 1.2 V, depending on the layer, so only the mean of many is a prediction. A state's shares are of its weight inside VASP's PAW spheres, and another division would give other shares.", "zero_of_the_shifts": "The blank only adds HfO₂ to HfO₂, which should shift nothing, yet its vacuum step lies 0.26 ± 0.05 V from that of the stack with no layer, for an unknown cause. So the zero of these shifts is unsure by about that much, and those from the blank were mostly more negative than the measured ones.", "threshold_shift_of_all_cells_V": {"mean": -1.198, "standard_error": 0.086, "cells": 127, "mean_from_the_stack_with_no_layer": -0.934}, "r2SCAN": {"vacuum_step_hafnia_less_silica_eV": -1.338, "slab_gap_eV": 3.784, "highest_filled_state_shares": {"O": 0.98, "Si": 0.01, "Hf": 0.0, "Eu": 0.0, "Ba": 0.01}, "lowest_empty_state_shares": {"O": 0.14, "Si": 0.0, "Hf": 0.86, "Eu": 0.0, "Ba": 0.0}, "threshold_shift_V": 0.048, "largest_force_left_eV_per_angstrom": 0.473, "dopants": {"Ba": {"effective_coordination_number": 5.8, "oxygen_bond_angstrom": 2.732, "share_of_its_oxygens_on_Si": 0.66, "share_of_its_oxygens_on_Hf": 0.43}, "Eu": {"effective_coordination_number": 5.47, "oxygen_bond_angstrom": 2.333, "share_of_its_oxygens_on_Si": 0.27, "share_of_its_oxygens_on_Hf": 0.82}}, "Si_O_Si_bridges": 41, "oxygens_on_one_Si": 14, "O_O_bonds": 0}, "structure_from_the_learned_potentials": {"cell_angstrom": [10.5, 10.5, 30.0], "elements": "O Si O Si O O O Si Si Si Si O O O O O O O Si O O O O O O O O Si Si O O O Si Si Si Si O O O O O Si O Si Si O O Si O O O Si Si Si O O Si O O O O O O O O O O Si Si O O Si O O O Hf Hf O O O O Hf Hf O O Hf O O O Hf Hf O Hf O O O O O O Hf Hf Hf O Hf Hf O O O O O O O O O Hf Hf Hf O O O O Hf Hf O O O Hf O O Hf O Hf Hf O Hf O O O O Hf O O O O O Eu O O Ba O O Ba O O O Ba Ba Ba O Ba Eu", "tags": "00011100100010000111001100100010110000110000111000011111110011111011111012211122112222122111112111222211121111111112222122222211112121212212222211111111111111111", "positions_angstrom": [[5.39, 8.342, 6.024], [2.246, 3.444, 6.108], [2.34, 6.485, 8.092], [3.47, 8.831, 11.069], [8.887, 5.497, 10.677], [6.027, 6.868, 13.51], [1.194, 2.421, 5.391], [0.856, 8.887, 6.607], [7.456, 5.658, 9.906], [4.861, 2.137, 6.723], [2.404, 6.354, 6.463], [0.125, 1.775, 7.716], [0.12, 9.953, 10.111], [1.341, 10.381, 6.169], [5.27, 7.155, 8.34], [6.27, 3.005, 6.735], [5.158, 4.375, 8.583], [3.734, 3.412, 10.662], [1.323, 0.405, 10.676], [1.405, 4.294, 17.012], [3.773, 2.955, 5.816], [7.704, 4.504, 8.618], [8.8, 0.93, 13.39], [4.719, 4.607, 12.899], [3.962, 6.274, 6.094], [1.108, 8.76, 8.204], [2.54, 7.719, 10.336], [6.443, 4.4, 7.587], [5.823, 9.786, 6.638], [7.312, 9.922, 6.049], [9.113, 1.357, 10.746], [1.628, 7.661, 5.868], [1.631, 5.811, 17.485], [6.224, 5.313, 12.83], [0.986, 2.712, 8.696], [5.941, 8.342, 9.196], [6.418, 5.698, 6.595], [5.719, 9.681, 8.267], [2.794, 10.261, 10.63], [10.178, 3.045, 12.597], [4.353, 1.982, 8.274], [0.433, 1.247, 6.212], [5.031, 0.62, 6.164], [8.786, 10.09, 6.602], [0.767, 4.227, 12.831], [5.039, 8.728, 10.53], [3.316, 8.694, 12.627], [1.553, 7.498, 9.106], [9.752, 8.802, 6.339], [9.444, 0.815, 5.75], [1.853, 4.984, 5.773], [3.799, 3.326, 12.304], [10.413, 5.254, 10.194], [5.922, 8.023, 14.741], [0.772, 0.726, 12.208], [2.31, 3.693, 12.94], [9.791, 1.512, 12.258], [6.1, 2.402, 10.24], [0.121, 3.906, 9.343], [8.699, 10.322, 8.217], [8.003, 9.539, 10.674], [7.264, 7.3, 9.57], [4.334, 8.319, 14.959], [0.224, 6.698, 9.536], [1.495, 1.803, 9.909], [2.088, 3.343, 7.707], [8.315, 9.654, 17.258], [9.047, 10.41, 9.84], [4.851, 3.009, 9.497], [6.445, 5.486, 11.19], [7.42, 4.67, 13.625], [5.295, 6.881, 6.738], [9.894, 9.169, 14.882], [7.796, 0.519, 24.605], [7.468, 9.269, 22.792], [5.308, 5.726, 20.311], [2.054, 0.134, 18.747], [0.886, 7.562, 20.996], [10.236, 0.524, 24.554], [4.939, 9.275, 22.596], [0.677, 6.266, 18.739], [2.945, 3.448, 18.233], [1.105, 4.019, 23.081], [2.545, 4.017, 24.607], [4.986, 7.523, 24.554], [8.941, 5.769, 24.181], [0.486, 9.397, 18.788], [7.796, 4.019, 24.609], [2.218, 2.269, 22.793], [0.094, 2.254, 20.343], [8.484, 1.308, 18.107], [3.393, 9.377, 19.38], [7.483, 7.768, 17.941], [5.854, 8.918, 18.65], [2.546, 0.518, 24.607], [6.608, 2.022, 18.813], [9.699, 1.222, 16.508], [1.057, 0.484, 20.893], [7.468, 2.27, 22.794], [3.69, 5.768, 24.182], [3.691, 9.267, 24.181], [6.355, 4.02, 23.082], [6.269, 7.544, 16.264], [1.974, 6.042, 20.332], [9.966, 9.27, 20.459], [2.218, 9.269, 22.792], [9.306, 2.978, 18.989], [6.19, 7.481, 21.039], [1.454, 2.123, 18.824], [1.002, 4.135, 20.862], [7.214, 1.587, 16.311], [6.382, 4.03, 20.965], [4.174, 3.188, 16.729], [6.553, 6.078, 18.828], [5.324, 2.32, 20.358], [1.104, 0.519, 23.081], [8.942, 2.269, 24.182], [10.236, 4.024, 24.551], [10.19, 2.276, 22.597], [9.15, 0.6, 19.948], [7.796, 7.519, 24.606], [1.105, 7.519, 23.079], [8.941, 9.269, 24.181], [2.545, 7.517, 24.605], [10.189, 9.278, 22.595], [10.189, 5.778, 22.596], [5.035, 9.07, 20.453], [9.018, 6.854, 17.031], [3.716, 6.996, 20.474], [8.53, 0.037, 15.315], [2.218, 5.767, 22.792], [5.388, 1.689, 17.141], [6.355, 7.519, 23.081], [5.822, 0.426, 20.947], [6.354, 0.518, 23.08], [8.634, 8.078, 19.704], [7.468, 5.768, 22.795], [10.236, 7.524, 24.552], [4.01, 3.98, 19.987], [3.69, 2.268, 24.183], [4.94, 2.274, 22.598], [4.986, 4.023, 24.554], [4.986, 0.52, 24.553], [4.939, 5.777, 22.597], [2.167, 9.904, 16.917], [0.056, 8.449, 16.833], [4.007, 1.611, 18.87], [0.405, 5.153, 14.07], [2.853, 0.183, 14.337], [3.002, 5.585, 18.406], [0.826, 5.204, 11.52], [2.842, 6.457, 13.914], [6.962, 9.222, 14.298], [1.81, 7.002, 16.416], [4.686, 0.108, 16.361], [8.897, 5.485, 20.168], [8.692, 7.876, 12.546], [6.342, 0.752, 11.933], [4.23, 1.92, 12.91], [9.026, 4.439, 15.642], [4.173, 8.695, 17.159]]}, "structure_after_r2SCAN": {"cell_angstrom": [10.5, 10.5, 30.0], "elements": "O Si O Si O O O Si Si Si Si O O O O O O O Si O O O O O O O O Si Si O O O Si Si Si Si O O O O O Si O Si Si O O Si O O O Si Si Si O O Si O O O O O O O O O O Si Si O O Si O O O Hf Hf O O O O Hf Hf O O Hf O O O Hf Hf O Hf O O O O O O Hf Hf Hf O Hf Hf O O O O O O O O O Hf Hf Hf O O O O Hf Hf O O O Hf O O Hf O Hf Hf O Hf O O O O Hf O O O O O Eu O O Ba O O Ba O O O Ba Ba Ba O Ba Eu", "tags": "00011100100010000111001100100010110000110000111000011111110011111011111012211122112222122111112111222211121111111112222122222211112121212212222211111111111111111", "positions_angstrom": [[5.39, 8.342, 6.024], [2.246, 3.444, 6.108], [2.34, 6.485, 8.092], [3.474, 8.912, 11.012], [8.865, 5.468, 10.664], [6.948, 6.095, 13.272], [1.194, 2.421, 5.391], [0.856, 8.887, 6.607], [7.444, 5.609, 9.862], [4.861, 2.137, 6.723], [2.404, 6.354, 6.463], [0.125, 1.775, 7.716], [0.068, 9.911, 10.122], [1.341, 10.381, 6.169], [5.27, 7.155, 8.34], [6.27, 3.005, 6.735], [5.158, 4.375, 8.583], [3.645, 3.415, 10.583], [1.346, 0.358, 10.572], [2.07, 3.402, 16.381], [3.773, 2.955, 5.816], [7.704, 4.504, 8.618], [9.029, 0.544, 13.249], [4.728, 4.472, 12.774], [3.962, 6.274, 6.094], [1.108, 8.76, 8.204], [2.489, 7.717, 10.403], [6.443, 4.4, 7.587], [5.823, 9.786, 6.638], [7.312, 9.922, 6.049], [9.184, 1.383, 10.709], [1.628, 7.661, 5.868], [2.232, 4.923, 16.883], [6.352, 4.71, 12.539], [0.986, 2.712, 8.696], [5.941, 8.342, 9.196], [6.418, 5.698, 6.595], [5.719, 9.681, 8.267], [2.794, 10.224, 10.342], [10.183, 2.913, 12.713], [4.353, 1.982, 8.274], [0.433, 1.247, 6.212], [5.031, 0.62, 6.164], [8.786, 10.09, 6.602], [0.738, 4.145, 12.902], [5.016, 8.674, 10.513], [3.321, 8.941, 12.574], [1.553, 7.498, 9.106], [9.752, 8.802, 6.339], [9.444, 0.815, 5.75], [1.853, 4.984, 5.773], [3.741, 3.229, 12.215], [10.396, 5.223, 10.21], [6.487, 7.29, 14.326], [0.911, 0.7, 12.122], [2.286, 3.649, 12.893], [9.898, 1.397, 12.207], [6.035, 2.37, 10.288], [0.121, 3.906, 9.343], [8.699, 10.322, 8.217], [7.889, 9.615, 10.583], [7.248, 7.26, 9.62], [4.885, 7.382, 14.288], [0.236, 6.684, 9.585], [1.485, 1.79, 9.881], [2.088, 3.343, 7.707], [8.725, 8.89, 16.839], [9.003, 10.449, 9.821], [4.831, 3.0, 9.495], [6.381, 5.144, 10.962], [7.191, 3.489, 13.12], [5.295, 6.881, 6.738], [10.368, 8.559, 14.4], [8.276, -0.395, 24.027], [7.947, 8.355, 22.214], [5.755, 4.816, 19.752], [2.466, -0.755, 18.267], [1.338, 6.644, 20.416], [10.716, -0.39, 23.976], [5.419, 8.362, 22.017], [1.195, 5.332, 18.099], [3.433, 2.544, 17.726], [1.585, 3.105, 22.502], [3.024, 3.104, 24.029], [5.466, 6.61, 23.976], [9.421, 4.855, 23.602], [0.951, 8.442, 18.256], [8.275, 3.105, 24.031], [2.698, 1.355, 22.215], [0.587, 1.389, 19.82], [8.934, 0.522, 17.689], [3.796, 8.511, 18.891], [7.873, 7.026, 17.542], [6.223, 8.132, 18.114], [3.025, -0.396, 24.028], [7.053, 1.131, 18.347], [10.178, 0.464, 16.14], [1.551, -0.414, 20.342], [7.948, 1.356, 22.215], [4.17, 4.854, 23.604], [4.171, 8.354, 23.602], [6.835, 3.107, 22.504], [6.719, 6.803, 15.857], [2.434, 5.146, 19.751], [10.454, 8.383, 19.923], [2.697, 8.355, 22.214], [9.736, 2.166, 18.601], [6.63, 6.574, 20.467], [1.91, 1.255, 18.281], [1.507, 3.242, 20.306], [7.652, 0.819, 15.873], [6.832, 3.136, 20.41], [4.673, 2.23, 16.241], [6.996, 5.218, 18.28], [5.765, 1.408, 19.848], [1.584, -0.395, 22.503], [9.421, 1.356, 23.604], [10.716, 3.11, 23.973], [10.67, 1.362, 22.018], [9.685, -0.266, 19.424], [8.276, 6.605, 24.028], [1.585, 6.605, 22.5], [9.421, 8.355, 23.603], [3.025, 6.604, 24.027], [10.669, 8.364, 22.017], [10.669, 4.864, 22.017], [5.44, 8.148, 19.917], [9.334, 6.049, 16.61], [4.163, 6.098, 19.947], [8.951, -0.668, 14.962], [2.698, 4.854, 22.214], [5.82, 0.712, 16.68], [6.835, 6.605, 22.503], [6.256, -0.491, 20.405], [6.834, -0.395, 22.502], [9.066, 7.244, 19.243], [7.948, 4.854, 22.216], [10.716, 6.61, 23.973], [4.471, 3.062, 19.461], [4.17, 1.354, 23.604], [5.42, 1.361, 22.02], [5.465, 3.109, 23.975], [5.466, -0.393, 23.975], [5.419, 4.864, 22.019], [2.572, 9.137, 16.412], [0.48, 7.499, 16.279], [4.446, 0.685, 18.371], [0.327, 5.038, 14.14], [2.701, 0.315, 14.362], [3.544, 4.682, 17.888], [0.729, 5.149, 11.587], [2.859, 6.479, 13.248], [7.443, 8.582, 13.991], [2.463, 6.212, 15.935], [5.09, -0.74, 15.728], [9.37, 4.639, 19.576], [9.092, 7.863, 12.059], [6.436, 0.886, 12.142], [4.121, 1.794, 12.755], [8.688, 3.937, 15.194], [4.507, 7.81, 16.528]]}, "run_times": ["melt and quench of 2 cells with the learned potential PET-MAD, 64 runs (161 atoms): 1,944 to 5,264 s each on 4 vCPUs (AMD EPYC, Intel Xeon).", "r²SCAN relaxation in VASP, 128 runs (161 atoms): 1,142 to 6,429 s each on 16 vCPUs (AMD EPYC, Intel Xeon).", "HSE06 single point in VASP, 4 runs (161 atoms): 1,401 to 2,580 s each on 16 vCPUs (AMD EPYC)."]}